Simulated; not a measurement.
{"material": "amorphous Ta₇₃Ti₂₇ oxide", "nominal_atomic_percent": {"O": 70.28, "Ta": 21.69, "Ti": 8.02}, "how_its_cells_were_made": "The learned potential PET-MAD-S 1.6 cooled 6 melts of about 101 atoms (starting temperature 4000 to 4400 K) at 88 to 96 K/ps, with its pressure corrected to DFT's, to 45% of their starting temperature, and then to 300 K in a few ps. VASP, in r²SCAN+rVV10 without spin, then relaxed each glass's atoms and volume at 0 K. Springs kept the hot anions from pairing. So fast a quench leaves more disorder than a real glass has, and the composition may really crystallise or unmix.", "cell": "Number 5 of 6. One cell's values scatter about the glass's.", "atoms_in_the_cell": {"O": 71, "Ta": 22, "Ti": 8}, "structure": {"method": "A learned potential's quench, last relaxed in r²SCAN+rVV10 by our DFT code.", "cubic_cell_side_angstrom": 10.866, "positions_angstrom": {"O": [[10.72, 2.37, 5.82], [9.68, 4.73, 5.21], [6.74, 1.31, 7.89], [6.49, 8.62, 4.41], [1.12, 9.98, 2.85], [5.87, 1.9, 0.01], [8.76, 2.82, 1.07], [8.79, 10.75, 3.34], [3.62, 5.73, 5.99], [2.29, 9.66, 5.49], [6.79, 4.86, 2.38], [10.08, 1.82, 9.52], [3.59, 8.64, 3.3], [8.05, 10.36, 5.64], [1.47, 3.97, 4.79], [0.64, 7.2, 9.5], [5.8, 9.82, 6.9], [6.91, 7.67, 10.43], [5.25, 9.64, 1.35], [2.22, 1.3, 4.61], [1.65, 2.11, 10.61], [1.3, 7.38, 1.69], [5.45, 2.01, 5.54], [10.6, 4.57, 8.0], [6.92, 4.61, 10.56], [9.51, 8.16, 4.94], [10.55, 4.29, 10.59], [7.53, 6.4, 5.91], [0.74, 3.25, 2.2], [5.86, 4.2, 7.28], [6.69, 1.49, 2.83], [4.79, 6.81, 1.39], [1.17, 9.62, 0.1], [2.07, 5.22, 0.09], [7.6, 10.83, 0.83], [6.51, 10.16, 9.35], [3.9, 2.85, 9.24], [4.58, 3.42, 3.57], [9.19, 1.02, 7.16], [4.4, 4.19, 1.07], [7.97, 2.26, 5.22], [1.28, 2.41, 7.86], [8.17, 5.95, 8.5], [5.21, 6.54, 3.86], [4.82, 5.22, 9.42], [10.23, 0.78, 0.95], [3.02, 7.78, 10.49], [4.36, 8.14, 5.8], [7.74, 8.51, 7.43], [10.37, 6.94, 6.79], [8.92, 6.32, 0.59], [9.15, 10.25, 8.94], [3.46, 3.38, 6.61], [0.89, 8.82, 7.62], [10.7, 10.38, 5.43], [9.59, 4.79, 2.69], [7.28, 8.14, 2.23], [3.22, 0.81, 7.26], [9.78, 9.06, 0.11], [3.75, 0.77, 2.54], [2.38, 5.22, 8.31], [3.05, 5.78, 2.96], [5.57, 6.84, 7.77], [4.48, 10.77, 4.74], [8.5, 3.6, 7.35], [9.82, 2.01, 3.52], [1.47, 7.36, 4.86], [3.37, 9.14, 8.19], [1.21, 10.83, 9.03], [3.87, 0.23, 10.08], [9.57, 8.36, 2.4]], "Ta": [[1.97, 2.56, 5.97], [10.62, 3.69, 3.91], [7.72, 10.43, 7.72], [9.36, 0.89, 5.13], [0.38, 8.56, 5.88], [2.73, 1.38, 9.12], [8.33, 8.97, 3.83], [5.09, 1.6, 3.72], [6.57, 6.19, 9.36], [10.14, 2.62, 7.82], [0.91, 5.4, 9.42], [5.35, 8.15, 2.55], [6.8, 2.68, 6.67], [3.93, 9.99, 6.58], [0.08, 2.65, 0.58], [6.33, 7.85, 6.34], [3.29, 6.86, 4.59], [8.28, 4.69, 1.34], [9.1, 5.64, 6.77], [2.71, 10.5, 3.7], [5.71, 0.03, 10.8], [1.88, 8.8, 9.33]], "Ti": [[4.87, 4.97, 2.69], [10.46, 10.72, 10.11], [8.38, 1.1, 1.89], [0.34, 8.85, 1.62], [4.09, 4.85, 7.57], [5.16, 3.62, 10.47], [2.8, 6.55, 1.0], [8.42, 8.03, 0.69]]}}, "density": {"method": "The volume that VASP's r²SCAN+rVV10 gave after the learned potential's quench.", "known_error": "It was 4% from the measured density (root mean square) in 45 oxide glasses and dense films.", "g_per_cm3": 7.12}, "thermal_conductivity": {"method": "Calculated by the harmonic theory of Allen and Feldman, in r²SCAN+rVV10 without spin, by our plane-wave PAW DFT code. That relaxed the cell's atoms again at its volume, to 0.003 eV/Å, and found its force constants by perturbation theory, at 500 eV and Γ. They were interpolated to 4×4×4 wavevectors, with the long-ranged forces of the Born charges. A mode's diffusivity sums its couplings to the others by the heat flux, and we gave that sum's delta function a Gaussian's standard deviation of 1.1 meV, which is four spacings of the lower half of the modes. The modes have Bose–Einstein statistics, and the structure is frozen at every temperature. Anharmonicity, the long free paths of sound waves, any electrons' heat and a film's interfaces are left out.", "known_error": "It usually reads low, and it failed its check on films. For about 55 bulk oxide glasses at room temperature, it gave a median 0.8 of the measured value, and 0.65 to 1.1 for eight in ten. About a quarter of those were measured as diffusivities, which we multiplied by our own heat capacities. For 19 oxide and nitride films the median was 0.8 too, but that range was 0.5 to 1.6, and it predicted the changes between one laboratory's films no better than assuming none. In–Zn and In–Ga–Zn oxides read 0.45 to 0.75, and no oxide of Hf or Zr could be checked. Other temperatures are nearly unchecked, and the cold values can be much lower still, as Si₃N₄'s was at 100 K.", "at_300_k_w_per_m_k": 0.82, "along_x_y_and_z_at_300_k_w_per_m_k": [0.808, 0.826, 0.826], "by_temperature_w_per_m_k": {"100 K": 0.388, "150 K": 0.543, "200 K": 0.662, "250 K": 0.752, "300 K": 0.82, "400 K": 0.91, "500 K": 0.964, "600 K": 0.998}}, "dielectric_response": {"method": "Perturbation theory in r²SCAN+rVV10 by our DFT code, on a shifted 2×2×2 mesh, with the ions' part from the harmonic modes at Γ. One soft mode can dominate that part in a cell.", "known_error": "These weren't themselves checked against measurements. In 356 oxide cells both constants were a median 2% above those of a method in VASP, whose static constant erred by about 25% against measured oxides. That one was 1.6 to 1.8 times too high for five of nine films with much La or Zr, and only 0.4 to 0.6 of the four highest measured constants, those of Nb₂O₅, SrTa₂O₆, LaLuO₃ and a bismuth borate.", "electronic_dielectric_constant": 4.84, "static_dielectric_constant": 23.2, "mean_born_charges_e": {"O": -2.59, "Ta": 6.38, "Ti": 5.49}}, "run_times": ["r²SCAN+rVV10 relaxation, perturbation theory with a field and Allen–Feldman sums in our DFT code (101 atoms): 704 s on 16 vCPUs (AMD EPYC)."]}